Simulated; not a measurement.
{"formula": "SrMnS2", "space_group": "P2_1/c", "property": "refractive index and optical absorption", "method": {"name": "r²SCAN by independent particles, moved to HSE06's gap, without excitons, local fields, phonons or spin–orbit coupling", "program": "dft", "known_error": "We have no test on magnets, and in our tests on 54 other crystals with direct gaps over 1.2 eV, it missed the refractive index measured below the gap by 3% on average."}, "notes": ["In a magnet one shift for all transitions is crude, and those within an ion's own shell, which colour many such crystals, are missing.", "The onsets share the error of HSE06's gap. In our tests on eight chalcogenides of divalent manganese, HSE06 missed the measured gap by 0.3 eV on average, and was about 1 eV too narrow in the one oxide.", "The remaining notes are on the crystal's structure and ground state.", "A non-collinear magnetic order, of which none was calculated, may be lower.", "r²SCAN can choose the wrong magnetic order, or give one to a crystal that really has none."], "caution": "The crystal's structure or ground state is in some doubt; see the notes after the results.", "values": {"refractive_index_at_long_wavelengths": 2.27, "electronic_permittivity": 5.14, "refractive_index_at_589_nm": 2.39, "refractive_index_at_589_nm_by_polarisation": {"along b": 2.35, "at 29° from c": 2.4, "at 13° from a": 2.41}, "birefringence_at_long_wavelengths": 0.055, "birefringence_at_589_nm": 0.06, "abbe_number": 14, "onset_of_direct_absorption_at_1_per_μm_eV": 3.5, "onset_above_band_gap_eV": 0.27, "onset_of_direct_absorption_at_10_per_μm_eV": 3.84, "direct_absorption_at_589_nm_per_μm": 0, "efficiency_of_an_ideal_solar_cell_0.5_μm_thick_by_direct_absorption_percent": 1.4}, "structure": {"cell": {"a": 7.011, "b": 7, "c": 7.938, "beta": 106.7}, "sites": [["Sr", "4e", 0.2337, 0.2258, 0.0584], ["Mn", "4e", 0.2382, 0.748, 0.3108], ["S", "4e", 0.0031, 0.0007, 0.2627], ["S", "4e", 0.4294, 0.7214, 0.6096]], "relaxed_in": "r²SCAN", "starting_structure": "a calculated one from the Alexandria database"}, "ground_state": {"method": "r²SCAN", "program": "dft", "energy_above_hull_meV_per_atom": 31, "magnetic_order": "antiferromagnetic"}, "notes_on_the_results": {"notes": ["Every transition is moved up by 0.89 eV, which makes the least direct gap 3.23 eV, as in HSE06. That is also its band gap.", "The transition across r²SCAN's least direct gap is forbidden or nearly so: its Kane energy 2|p|²/m is under 0.01 eV. The first transition at that point whose mean Kane energy is 1 eV or more lies 0.69 eV higher.", "Some polarisation reaches 1 per μm at 3.47 eV, and at 3.57 eV all of them do, a spread of 0.10 eV. The first polarisation lies along b and the last nearly perpendicular to the bc plane, 90° apart.", "Up to 10 eV, the mean ε₂, smoothed by 0.1 eV, has peaks of 7.2 at 4.7 eV and 6.0 at 8.0 eV.", "The remaining notes are on the crystal's structure and ground state.", "Without a U, the gap in r²SCAN of a compound with moments on an open d shell can be several times too narrow."]}, "run_times": {"this_property": ["HSE06 single point with band energies (32 atoms, 12 k-points, bands at 6 k-points, spin-polarised): 49 s on 32 vCPUs (AMD EPYC).", "r²SCAN single point with independent-particle optics (32 atoms, 60 k-points, 30-point k-mesh for the optics, 366 bands, k·p interpolation between the k-points, spin-polarised): 3.8 min on 16 vCPUs (AMD EPYC).", "r²SCAN single point with independent-particle optics (32 atoms, 60 k-points, 1 k-point for the optics, 134 empty bands, spin-polarised): 67 s on 16 vCPUs (AMD EPYC).", "Together these used 1.7 vCPU-hours."]}}